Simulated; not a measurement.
{"material": "amorphous Al₂Hf₂O₇ on GaAs", "family": "amorphous insulators on silicon, germanium and other cubic channels", "design": {"channel": "GaAs", "host": "Hf", "guest": "Al", "share": 0.5, "nitrogen": 0}, "what": "one cell of amorphous Al₂Hf₂O₇", "formula": "Al20Hf20O70", "method": "Quenched from the melt with the learned potential PET-MAD, which also gave the vibrations, and relaxed with its cell in r²SCAN (our DFT code). The gap with vibrations is from one snapshot, so its difference from the gap at rest is noisy. A gap is at Γ. It passes over one filled level for every 20 anions, and up to as many empty ones that are spread over fewer than ten atoms. The optical permittivity is from r²SCAN in VASP.", "check_against_measurements": {"summary": "This method failed its check, against internal photoemission from one group on 12 channels and photoemission from seven groups on silicon. Between channels, a change in the insulator's conduction edge over the channel's valence edge was 0.68 eV off (root mean square), where 0.5 was allowed and predicting no change gives 0.70. A change of insulator was 0.69 eV off for electrons, against 0.64, and 0.87 for holes, against 0.92. Without silica, both were about twice as far off as predicting no change. Against internal photoemission, the conduction edges of insulators other than silica lay 0.5 eV too low on silicon, on average, and 0.5 eV too high on germanium. Barriers for holes were 0.7 eV too high on average, and Al₂O₃'s and HfO₂'s on silicon 0.9 to 2.3 eV too high. Nine of the alloy channels weren't compared, SiGe among them. The channel's gap, which the barrier for electrons subtracts, is unchecked, as are the density, the permittivity and the bonds.", "properties": {}}, "caveats": ["By our own rule, a cell is partly crystallised if its cations' strongest Bragg peak is over half a perfect crystal's. Glassy ones have 0.15 to 0.4 of it, and some lie between.", "The hybrid's gaps of these glasses can miss those of real films by about 2 eV either way. Silica's is 9.9 eV against a measured 8.9 (Afanas'ev and Stesmans, 2000)."], "quench_ps": 13.8, "partly_crystallised": false, "density_g_cm3": 6.565, "optical_permittivity_zz": 3.478, "gap_ev": {"r2scan": 4.592, "hse06": 5.704, "dielectric_dependent_pbe0": 6.827, "dielectric_dependent_pbe0_with_vibrations": 6.602}, "cations": {"Al": {"anions_around": 4.9, "median_bond_angstrom": 1.833}, "Hf": {"anions_around": 6.4, "median_bond_angstrom": 2.109}}, "largest_force_left_ev_angstrom": 0.024, "structure_from_learned_potential": {"lattice_angstrom": [[11.041, 0.0, 0.0], [0.0, 11.041, 0.0], [0.0, 0.0, 11.041]], "sites_fractional": [["O", 0.2379, 0.8819, 0.723], ["Hf", 0.2799, 0.9246, 0.1065], ["O", 0.1365, 0.5898, 0.8914], ["O", 0.4862, 0.7944, 0.6649], ["O", 0.4114, 0.504, 0.4204], ["Hf", 0.0182, 0.2135, 0.6881], ["Hf", 0.538, 0.6345, 0.7341], ["Hf", 0.6999, 0.3283, 0.6494], ["Hf", 0.4416, 0.1491, 0.5379], ["O", 0.9648, 0.5021, 0.1998], ["Al", 0.0065, 0.9128, 0.4505], ["O", 0.571, 0.4643, 0.6746], ["O", 0.5481, 0.6755, 0.3447], ["O", 0.6994, 0.888, 0.5392], ["O", 0.6854, 0.7415, 0.8015], ["O", 0.3615, 0.5537, 0.6327], ["Al", 0.3922, 0.2608, 0.2716], ["O", 0.8635, 0.6223, 0.9374], ["O", 0.5038, 0.3688, 0.2504], ["O", 0.3902, 0.8007, 0.0142], ["Al", 0.5401, 0.5177, 0.3008], ["Al", 0.0993, 0.8129, 0.6494], ["Al", 0.4836, 0.9998, 0.2881], ["O", 0.3625, 0.6822, 0.8259], ["O", 0.1376, 0.8328, 0.0437], ["O", 0.1856, 0.1714, 0.7666], ["O", 0.274, 0.0621, 0.5322], ["Al", 0.862, 0.3696, 0.1798], ["O", 0.6904, 0.7786, 0.0464], ["O", 0.7797, 0.4047, 0.0428], ["Hf", 0.7985, 0.767, 0.6534], ["Al", 0.7704, 0.5544, 0.4522], ["O", 0.8971, 0.6258, 0.6965], ["O", 0.9434, 0.1393, 0.8571], ["O", 0.7153, 0.1642, 0.4303], ["Hf", 0.7091, 0.5656, 0.9985], ["O", 0.2949, 0.443, 0.8323], ["Al", 0.5567, 0.1008, 0.8137], ["O", 0.8428, 0.2023, 0.6399], ["O", 0.1417, 0.3117, 0.2722], ["Al", 0.2983, 0.9196, 0.4494], ["O", 0.5445, 0.5828, 0.9161], ["O", 0.7321, 0.2617, 0.2225], ["O", 0.4727, 0.0109, 0.1277], ["Hf", 0.3842, 0.8773, 0.829], ["Al", 0.1772, 0.2857, 0.432], ["Al", 0.0371, 0.4356, 0.3329], ["Al", 0.4149, 0.1246, 0.038], ["O", 0.3547, 0.7646, 0.4608], ["O", 0.8101, 0.9448, 0.7398], ["O", 0.95, 0.2467, 0.1072], ["Hf", 0.9912, 0.5116, 0.6076], ["O", 0.9026, 0.919, 0.9581], ["Al", 0.6237, 0.2897, 0.3457], ["Hf", 0.7175, 0.8954, 0.9126], ["O", 0.6747, 0.6577, 0.5599], ["O", 0.3297, 0.2591, 0.4191], ["O", 0.0139, 0.8615, 0.3012], ["O", 0.6118, 0.1401, 0.6635], ["O", 0.148, 0.6452, 0.6346], ["O", 0.7392, 0.3263, 0.8231], ["O", 0.3798, 0.2987, 0.6485], ["O", 0.1401, 0.4412, 0.47], ["Hf", 0.9864, 0.9333, 0.1297], ["Al", 0.9576, 0.976, 0.8105], ["O", 0.3212, 0.9432, 0.2886], ["O", 0.3177, 0.019, 0.953], ["O", 0.9515, 0.8107, 0.5594], ["O", 0.152, 0.8728, 0.5001], ["O", 0.4726, 0.2064, 0.9122], ["Hf", 0.9788, 0.6762, 0.2806], ["O", 0.0782, 0.2105, 0.5226], ["Al", 0.4055, 0.6437, 0.9834], ["Hf", 0.7644, 0.0543, 0.5688], ["O", 0.5041, 0.154, 0.3308], ["O", 0.0186, 0.817, 0.7939], ["Hf", 0.8163, 0.2284, 0.9517], ["O", 0.3238, 0.2054, 0.1407], ["O", 0.6766, 0.4575, 0.3688], ["O", 0.5507, 0.9446, 0.8544], ["O", 0.6007, 0.8932, 0.3077], ["Hf", 0.3231, 0.2671, 0.8146], ["O", 0.4652, 0.9717, 0.4696], ["O", 0.1239, 0.06, 0.1317], ["Al", 0.1271, 0.2301, 0.1242], ["O", 0.1749, 0.3187, 0.9964], ["Hf", 0.2664, 0.6072, 0.4642], ["O", 0.6969, 0.0933, 0.9229], ["O", 0.7971, 0.6905, 0.3367], ["O", 0.62, 0.5813, 0.1583], ["O", 0.5547, 0.3095, 0.5049], ["O", 0.0411, 0.3871, 0.7211], ["Hf", 0.0136, 0.7142, 0.944], ["Al", 0.2153, 0.469, 0.9744], ["Hf", 0.8544, 0.155, 0.3092], ["Al", 0.2212, 0.0383, 0.6807], ["O", 0.8135, 0.4421, 0.5721], ["Al", 0.2514, 0.5816, 0.7549], ["O", 0.3181, 0.5455, 0.0639], ["O", 0.0522, 0.0142, 0.6819], ["O", 0.9194, 0.3237, 0.3363], ["O", 0.9411, 0.7458, 0.1188], ["O", 0.1488, 0.6293, 0.3268], ["Hf", 0.5442, 0.8003, 0.4838], ["Al", 0.4497, 0.4262, 0.5656], ["O", 0.9073, 0.0356, 0.4493], ["O", 0.8461, 0.0213, 0.1899], ["Hf", 0.6692, 0.7505, 0.2265], ["O", 0.3982, 0.0703, 0.7283], ["O", 0.9407, 0.5528, 0.4284]]}, "structure_after_r2scan": {"lattice_angstrom": [[11.055, -0.113, 0.084], [-0.113, 11.076, -0.324], [0.084, -0.324, 10.814]], "sites_fractional": [["O", 0.2418, 0.8788, 0.7239], ["Hf", 0.2642, 0.9226, 0.1067], ["O", 0.1201, 0.5875, 0.9043], ["O", 0.4844, 0.7924, 0.6632], ["O", 0.4111, 0.4978, 0.4064], ["Hf", 0.0153, 0.1938, 0.668], ["Hf", 0.5438, 0.6399, 0.7301], ["Hf", 0.6919, 0.3317, 0.6384], ["Hf", 0.435, 0.1493, 0.534], ["O", 0.9654, 0.511, 0.1898], ["Al", 0.0144, 0.9184, 0.4745], ["O", 0.5686, 0.47, 0.6635], ["O", 0.5545, 0.6689, 0.3315], ["O", 0.6987, 0.8873, 0.5479], ["O", 0.6842, 0.7565, 0.8028], ["O", 0.3556, 0.5506, 0.6218], ["Al", 0.3979, 0.2499, 0.2722], ["O", 0.8404, 0.6086, 0.9501], ["O", 0.513, 0.3531, 0.2393], ["O", 0.3801, 0.8034, 0.0135], ["Al", 0.5444, 0.5109, 0.2864], ["Al", 0.1036, 0.8064, 0.654], ["Al", 0.494, 0.9905, 0.2775], ["O", 0.3613, 0.6804, 0.8232], ["O", 0.1176, 0.818, 0.0665], ["O", 0.182, 0.1786, 0.7427], ["O", 0.2687, 0.0561, 0.5249], ["Al", 0.8768, 0.3551, 0.1777], ["O", 0.6658, 0.8241, 0.0556], ["O", 0.7801, 0.3715, 0.0488], ["Hf", 0.8026, 0.7651, 0.6556], ["Al", 0.7727, 0.5554, 0.4485], ["O", 0.8972, 0.6256, 0.7089], ["O", 0.97, 0.1308, 0.852], ["O", 0.7361, 0.1927, 0.48], ["Hf", 0.7017, 0.5074, 0.9709], ["O", 0.2831, 0.4483, 0.8238], ["Al", 0.5458, 0.1115, 0.8145], ["O", 0.8307, 0.2079, 0.7002], ["O", 0.1549, 0.3286, 0.2549], ["Al", 0.3026, 0.9097, 0.4446], ["O", 0.5427, 0.5875, 0.9097], ["O", 0.7577, 0.2539, 0.2509], ["O", 0.4831, 0.0181, 0.1199], ["Hf", 0.3858, 0.872, 0.8276], ["Al", 0.1701, 0.2912, 0.414], ["Al", 0.0594, 0.46, 0.3168], ["Al", 0.4105, 0.1189, 0.0356], ["O", 0.3615, 0.7575, 0.4499], ["O", 0.8205, 0.9468, 0.7429], ["O", 0.9703, 0.2556, 0.079], ["Hf", 0.9877, 0.5076, 0.6075], ["O", 0.8952, 0.9291, 0.9693], ["Al", 0.63, 0.2932, 0.3419], ["Hf", 0.7093, 0.9135, 0.9174], ["O", 0.6774, 0.6559, 0.5614], ["O", 0.3217, 0.2547, 0.4167], ["O", 0.014, 0.8682, 0.3153], ["O", 0.5992, 0.149, 0.6656], ["O", 0.1467, 0.6421, 0.6393], ["O", 0.7193, 0.3699, 0.827], ["O", 0.383, 0.3015, 0.6503], ["O", 0.141, 0.4422, 0.473], ["Hf", 0.9743, 0.9418, 0.1457], ["Al", 0.9669, 0.9715, 0.8186], ["O", 0.3285, 0.9351, 0.2823], ["O", 0.3089, 0.0132, 0.952], ["O", 0.9572, 0.8021, 0.5641], ["O", 0.1595, 0.854, 0.4986], ["O", 0.4629, 0.2126, 0.9181], ["Hf", 0.9717, 0.6836, 0.2862], ["O", 0.0552, 0.2044, 0.4805], ["Al", 0.4059, 0.6467, 0.9816], ["Hf", 0.7533, 0.0513, 0.5991], ["O", 0.5087, 0.1462, 0.3363], ["O", 0.0233, 0.8161, 0.8074], ["Hf", 0.8308, 0.2392, 0.913], ["O", 0.3164, 0.1928, 0.1448], ["O", 0.6749, 0.4588, 0.364], ["O", 0.5455, 0.9594, 0.8519], ["O", 0.6054, 0.882, 0.3028], ["Hf", 0.3142, 0.2713, 0.8193], ["O", 0.467, 0.9668, 0.4718], ["O", 0.1205, 0.058, 0.1288], ["Al", 0.1345, 0.2293, 0.1119], ["O", 0.1975, 0.3142, 0.9838], ["Hf", 0.2699, 0.6029, 0.4579], ["O", 0.6999, 0.1151, 0.9083], ["O", 0.7956, 0.6876, 0.3439], ["O", 0.6268, 0.5668, 0.1397], ["O", 0.5503, 0.3106, 0.4963], ["O", 0.0262, 0.3694, 0.706], ["Hf", 0.9925, 0.7084, 0.952], ["Al", 0.2101, 0.4739, 0.9738], ["Hf", 0.8816, 0.1791, 0.3669], ["Al", 0.2297, 0.0328, 0.6811], ["O", 0.813, 0.438, 0.5644], ["Al", 0.2505, 0.5813, 0.7493], ["O", 0.3187, 0.5499, 0.0627], ["O", 0.062, 0.9967, 0.6728], ["O", 0.9437, 0.3443, 0.3318], ["O", 0.8994, 0.757, 0.1339], ["O", 0.1438, 0.6106, 0.3209], ["Hf", 0.5487, 0.7982, 0.4735], ["Al", 0.4441, 0.4244, 0.5578], ["O", 0.9066, 0.0369, 0.4979], ["O", 0.8707, 0.0467, 0.241], ["Hf", 0.6833, 0.7376, 0.2087], ["O", 0.3899, 0.0764, 0.7274], ["O", 0.9423, 0.5656, 0.4353]]}, "run_times": ["r²SCAN and HSE06 on the channel's crystal in our DFT code (8 atoms): 46 s on 16 vCPUs (Intel Xeon).", "melt, quench and vibrations of the glass with PET-MAD, 6 runs (110 atoms): 1,183 to 3,055 s each on 4 vCPUs (AMD EPYC, Intel Xeon).", "r²SCAN relaxation of the glass in our DFT code, 6 runs (110 atoms): 103 to 421 s each on 16 vCPUs (AMD EPYC, Intel Xeon).", "levels of the glass in our DFT code, once with HSE06 and twice with dielectric-dependent PBE0, 6 runs (110 atoms): 289 to 497 s each on 16 vCPUs (AMD EPYC).", "melt and quench of the insulator on the channel with PET-MAD, 10 runs (243 atoms): 482 to 1,352 s each on 16 vCPUs (AMD EPYC, Intel Xeon).", "r²SCAN relaxation of the stack in our DFT code, 10 runs (243 atoms): 328 to 723 s each on 16 vCPUs (AMD EPYC, Intel Xeon)."]}